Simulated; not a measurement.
{"material": "amorphous Ge₀.₆Al₀.₄O₁.₈ on 4H-SiC", "family": "amorphous insulators on GaN and silicon carbide", "design": {"channel": "4H-SiC", "host": "Ge", "guest": "Al", "share": 0.4, "nitrogen": 0}, "what": "one periodic stack of amorphous Ge₀.₆Al₀.₄O₁.₈ and 4H-SiC(0001), with two interfaces", "formula": "Al16C120Ge24H24O84Si120", "method": "Quenched from the melt with the learned potential PET-MAD, and partly relaxed in r²SCAN with the channel's inner planes held. The barriers use this stack's line-up, HSE06 edges for the channel, and dielectric-dependent PBE0 edges for the vibrating glass. The channel is two mirrored halves, whose backs are capped with hydrogen and face each other across a gap.", "check_against_measurements": {"summary": "Barriers for holes were compared with 18 photoemission values from three groups, mostly of simple oxides on GaN. A change of insulator within one group's values was 0.63 eV off, against 1.03 eV for predicting no change, but among the metal oxides alone it was hardly better than predicting no change. Barriers for electrons failed the same check (1.6 eV off, no better than no change), and oxynitrides, the interface's own dipole and the other properties are unchecked.", "properties": {"barrier for holes": {"bar": "missed, with an error in a change of 0.63 eV, where 0.5 was allowed and predicting no change gives 1.03", "least_change_taken_as_resolved": "0.65 eV"}}, "failed": {"barrier for electrons": "an error in a change of 1.63 eV, against a bar of 0.50 and 1.60 for predicting no change"}}, "known_limit": "Against 12 measured cases on GaN and SiC, ten of this method's conduction edges were within about 0.8 eV, as often high as low. MgO's was about 3 eV too low, and that of an oxide of Al and Ti 1.5 eV too high. So a change in the barrier for electrons between insulators was no better than predicting none.", "caveats": ["By our own rule, a cell is partly crystallised if its cations' strongest Bragg peak is over half a perfect crystal's. Glassy ones have 0.15 to 0.4 of it, and some lie between.", "The hybrid's gaps of these glasses can miss those of real films by about 2 eV either way. Silica's is 9.9 eV against a measured 8.9 (Afanas'ev and Stesmans, 2000), and MgO's barriers on GaN are 2.3 eV for holes and 0.1 for electrons, against a measured 1.2 and 2.8 (Supardan and colleagues, 2019)."], "quench_ps": 14.1, "partly_crystallised": false, "strongest_bragg_peak_of_the_cations": 0.338, "barriers_ev": {"electrons": 0.415, "holes": 3.112}, "r2scan_gap_at_one_k_point_ev": 2.065, "largest_force_left_ev_angstrom": 0.036, "structure_from_learned_potential": {"lattice_angstrom": [[9.228, 5.328, 0.0], [-9.228, 5.328, 0.0], [0.0, 0.0, 47.072]], "sites_fractional": [["Si", 0.9956, 0.5007, 0.5823], ["Si", 0.1679, 0.8343, 0.583], ["Si", 0.0044, 0.0051, 0.5815], ["Si", 0.166, 0.3383, 0.5829], ["Si", 0.3324, 0.6701, 0.5822], ["Si", 0.3305, 0.1693, 0.5823], ["Si", 0.4945, 0.4997, 0.5797], ["Si", 0.6614, 0.8307, 0.5825], ["Si", 0.5096, 0.011, 0.5857], ["Si", 0.6596, 0.3406, 0.5825], ["Si", 0.8305, 0.6717, 0.5833], ["Si", 0.8355, 0.1711, 0.5821], ["C", 0.1643, 0.6671, 0.5692], ["C", 0.3369, 0.0027, 0.5708], ["C", 0.1665, 0.1718, 0.5684], ["C", 0.3304, 0.5033, 0.5679], ["C", 0.5005, 0.8406, 0.5699], ["C", 0.495, 0.3344, 0.5672], ["C", 0.6641, 0.6676, 0.5682], ["C", 0.8318, 0.0001, 0.57], ["C", 0.6688, 0.1742, 0.5699], ["C", 0.8308, 0.5044, 0.5696], ["C", 0.0012, 0.8356, 0.5693], ["C", 0.9995, 0.3362, 0.5688], ["Si", 0.1661, 0.6666, 0.529], ["Si", 0.3346, 0.0003, 0.5297], ["Si", 0.1669, 0.1679, 0.5287], ["Si", 0.3324, 0.5002, 0.5285], ["Si", 0.5001, 0.8353, 0.5294], ["Si", 0.499, 0.3333, 0.5281], ["Si", 0.6664, 0.6669, 0.5285], ["Si", 0.8328, 0.9997, 0.5292], ["Si", 0.6665, 0.1677, 0.5293], ["Si", 0.8327, 0.5008, 0.5292], ["Si", 0.0003, 0.8334, 0.5291], ["Si", 1.0, 0.3338, 0.5288], ["C", 0.1667, 0.5, 0.5154], ["C", 0.3333, 0.8333, 0.5154], ["C", 0.1667, 1.0, 0.5154], ["C", 0.3333, 0.3333, 0.5154], ["C", 0.5, 0.6667, 0.5154], ["C", 0.5, 0.1667, 0.5154], ["C", 0.6667, 0.5, 0.5154], ["C", 0.8333, 0.8333, 0.5154], ["C", 0.6667, 1.0, 0.5154], ["C", 0.8333, 0.3333, 0.5154], ["C", 0.0, 0.6667, 0.5154], ["C", 0.0, 0.1667, 0.5154], ["Si", 0.1667, 0.5, 0.4752], ["Si", 0.3333, 0.8333, 0.4752], ["Si", 0.1667, 1.0, 0.4752], ["Si", 0.3333, 0.3333, 0.4752], ["Si", 0.5, 0.6667, 0.4752], ["Si", 0.5, 0.1667, 0.4752], ["Si", 0.6667, 0.5, 0.4752], ["Si", 0.8333, 0.8333, 0.4752], ["Si", 0.6667, 1.0, 0.4752], ["Si", 0.8333, 0.3333, 0.4752], ["Si", 0.0, 0.6667, 0.4752], ["Si", 0.0, 0.1667, 0.4752], ["C", 0.1667, 0.6667, 0.4618], ["C", 0.3333, 0.0, 0.4618], ["C", 0.1667, 0.1667, 0.4618], ["C", 0.3333, 0.5, 0.4618], ["C", 0.5, 0.8333, 0.4618], ["C", 0.5, 0.3333, 0.4618], ["C", 0.6667, 0.6667, 0.4618], ["C", 0.8333, 0.0, 0.4618], ["C", 0.6667, 0.1667, 0.4618], ["C", 0.8333, 0.5, 0.4618], ["C", 0.0, 0.8333, 0.4618], ["C", 0.0, 0.3333, 0.4618], ["Si", 0.1667, 0.6667, 0.4217], ["Si", 0.3333, 0.0, 0.4217], ["Si", 0.1667, 0.1667, 0.4217], ["Si", 0.3333, 0.5, 0.4217], ["Si", 0.5, 0.8333, 0.4217], ["Si", 0.5, 0.3333, 0.4217], ["Si", 0.6667, 0.6667, 0.4217], ["Si", 0.8333, 0.0, 0.4217], ["Si", 0.6667, 0.1667, 0.4217], ["Si", 0.8333, 0.5, 0.4217], ["Si", 0.0, 0.8333, 0.4217], ["Si", 0.0, 0.3333, 0.4217], ["C", 1.0, 0.5, 0.4084], ["C", 0.1667, 0.8333, 0.4084], ["C", 0.0, 0.0, 0.4084], ["C", 0.1667, 0.3333, 0.4084], ["C", 0.3333, 0.6667, 0.4084], ["C", 0.3333, 0.1667, 0.4084], ["C", 0.5, 0.5, 0.4084], ["C", 0.6667, 0.8333, 0.4084], ["C", 0.5, 1.0, 0.4084], ["C", 0.6667, 0.3333, 0.4084], ["C", 0.8333, 0.6667, 0.4084], ["C", 0.8333, 0.1667, 0.4084], ["Si", 1.0, 0.5, 0.3682], ["Si", 0.1667, 0.8333, 0.3682], ["Si", 0.0, 0.0, 0.3682], ["Si", 0.1667, 0.3333, 0.3682], ["Si", 0.3333, 0.6667, 0.3682], ["Si", 0.3333, 0.1667, 0.3682], ["Si", 0.5, 0.5, 0.3682], ["Si", 0.6667, 0.8333, 0.3682], ["Si", 0.5, 1.0, 0.3682], ["Si", 0.6667, 0.3333, 0.3682], ["Si", 0.8333, 0.6667, 0.3682], ["Si", 0.8333, 0.1667, 0.3682], ["C", 0.1667, 0.6667, 0.3548], ["C", 0.3333, 0.0, 0.3548], ["C", 0.1667, 0.1667, 0.3548], ["C", 0.3333, 0.5, 0.3548], ["C", 0.5, 0.8333, 0.3548], ["C", 0.5, 0.3333, 0.3548], ["C", 0.6667, 0.6667, 0.3548], ["C", 0.8333, 0.0, 0.3548], ["C", 0.6667, 0.1667, 0.3548], ["C", 0.8333, 0.5, 0.3548], ["C", 0.0, 0.8333, 0.3548], ["C", 0.0, 0.3333, 0.3548], ["H", 0.1667, 0.6667, 0.3321], ["H", 0.3333, 0.0, 0.3321], ["H", 0.1667, 0.1667, 0.3321], ["H", 0.3333, 0.5, 0.3321], ["H", 0.5, 0.8333, 0.3321], ["H", 0.5, 0.3333, 0.3321], ["H", 0.6667, 0.6667, 0.3321], ["H", 0.8333, 0.0, 0.3321], ["H", 0.6667, 0.1667, 0.3321], ["H", 0.8333, 0.5, 0.3321], ["H", 0.0, 0.8333, 0.3321], ["H", 0.0, 0.3333, 0.3321], ["Si", 0.9966, 0.496, 0.0038], ["Si", 0.155, 0.8192, 0.996], ["Si", 0.9995, 0.0029, 0.9994], ["Si", 0.1676, 0.3399, 0.0015], ["Si", 0.337, 0.6684, 0.9991], ["Si", 0.3326, 0.168, 0.9992], ["Si", 0.5029, 0.5059, 0.0003], ["Si", 0.6688, 0.8392, 0.0018], ["Si", 0.505, 0.0017, 0.9981], ["Si", 0.6603, 0.3312, 0.9996], ["Si", 0.8289, 0.6651, 0.0005], ["Si", 0.8351, 0.1696, 0.0005], ["C", 0.1673, 0.6648, 0.013], ["C", 0.33, 0.9951, 0.0097], ["C", 0.167, 0.1689, 0.0126], ["C", 0.3365, 0.5031, 0.0137], ["C", 0.5, 0.8364, 0.0137], ["C", 0.4979, 0.335, 0.0133], ["C", 0.6678, 0.6701, 0.0141], ["C", 0.8356, 0.0044, 0.0138], ["C", 0.6671, 0.1684, 0.0129], ["C", 0.8283, 0.4985, 0.0139], ["C", 0.9982, 0.8332, 0.0119], ["C", 0.9985, 0.3313, 0.0152], ["Si", 0.1678, 0.6674, 0.0532], ["Si", 0.3323, 0.9981, 0.0519], ["Si", 0.1669, 0.1669, 0.0532], ["Si", 0.3342, 0.5008, 0.0536], ["Si", 0.4995, 0.8342, 0.0534], ["Si", 0.4995, 0.3337, 0.0534], ["Si", 0.667, 0.6672, 0.0539], ["Si", 0.8339, 0.0009, 0.0537], ["Si", 0.6666, 0.1668, 0.0533], ["Si", 0.8317, 0.4995, 0.0539], ["Si", 0.0001, 0.8334, 0.0528], ["Si", 0.9994, 0.3324, 0.0545], ["C", 0.1667, 0.5, 0.0667], ["C", 0.3333, 0.8333, 0.0667], ["C", 0.1667, 1.0, 0.0667], ["C", 0.3333, 0.3333, 0.0667], ["C", 0.5, 0.6667, 0.0667], ["C", 0.5, 0.1667, 0.0667], ["C", 0.6667, 0.5, 0.0667], ["C", 0.8333, 0.8333, 0.0667], ["C", 0.6667, 1.0, 0.0667], ["C", 0.8333, 0.3333, 0.0667], ["C", 0.0, 0.6667, 0.0667], ["C", 0.0, 0.1667, 0.0667], ["Si", 0.1667, 0.5, 0.107], ["Si", 0.3333, 0.8333, 0.107], ["Si", 0.1667, 1.0, 0.107], ["Si", 0.3333, 0.3333, 0.107], ["Si", 0.5, 0.6667, 0.107], ["Si", 0.5, 0.1667, 0.107], ["Si", 0.6667, 0.5, 0.107], ["Si", 0.8333, 0.8333, 0.107], ["Si", 0.6667, 1.0, 0.107], ["Si", 0.8333, 0.3333, 0.107], ["Si", 0.0, 0.6667, 0.107], ["Si", 0.0, 0.1667, 0.107], ["C", 0.1667, 0.6667, 0.1204], ["C", 0.3333, 0.0, 0.1204], ["C", 0.1667, 0.1667, 0.1204], ["C", 0.3333, 0.5, 0.1204], ["C", 0.5, 0.8333, 0.1204], ["C", 0.5, 0.3333, 0.1204], ["C", 0.6667, 0.6667, 0.1204], ["C", 0.8333, 0.0, 0.1204], ["C", 0.6667, 0.1667, 0.1204], ["C", 0.8333, 0.5, 0.1204], ["C", 0.0, 0.8333, 0.1204], ["C", 0.0, 0.3333, 0.1204], ["Si", 0.1667, 0.6667, 0.1605], ["Si", 0.3333, 0.0, 0.1605], ["Si", 0.1667, 0.1667, 0.1605], ["Si", 0.3333, 0.5, 0.1605], ["Si", 0.5, 0.8333, 0.1605], ["Si", 0.5, 0.3333, 0.1605], ["Si", 0.6667, 0.6667, 0.1605], ["Si", 0.8333, 0.0, 0.1605], ["Si", 0.6667, 0.1667, 0.1605], ["Si", 0.8333, 0.5, 0.1605], ["Si", 0.0, 0.8333, 0.1605], ["Si", 0.0, 0.3333, 0.1605], ["C", 1.0, 0.5, 0.1737], ["C", 0.1667, 0.8333, 0.1737], ["C", 0.0, 0.0, 0.1737], ["C", 0.1667, 0.3333, 0.1737], ["C", 0.3333, 0.6667, 0.1737], ["C", 0.3333, 0.1667, 0.1737], ["C", 0.5, 0.5, 0.1737], ["C", 0.6667, 0.8333, 0.1737], ["C", 0.5, 1.0, 0.1737], ["C", 0.6667, 0.3333, 0.1737], ["C", 0.8333, 0.6667, 0.1737], ["C", 0.8333, 0.1667, 0.1737], ["Si", 1.0, 0.5, 0.214], ["Si", 0.1667, 0.8333, 0.214], ["Si", 0.0, 0.0, 0.214], ["Si", 0.1667, 0.3333, 0.214], ["Si", 0.3333, 0.6667, 0.214], ["Si", 0.3333, 0.1667, 0.214], ["Si", 0.5, 0.5, 0.214], ["Si", 0.6667, 0.8333, 0.214], ["Si", 0.5, 1.0, 0.214], ["Si", 0.6667, 0.3333, 0.214], ["Si", 0.8333, 0.6667, 0.214], ["Si", 0.8333, 0.1667, 0.214], ["C", 0.1667, 0.6667, 0.2274], ["C", 0.3333, 0.0, 0.2274], ["C", 0.1667, 0.1667, 0.2274], ["C", 0.3333, 0.5, 0.2274], ["C", 0.5, 0.8333, 0.2274], ["C", 0.5, 0.3333, 0.2274], ["C", 0.6667, 0.6667, 0.2274], ["C", 0.8333, 0.0, 0.2274], ["C", 0.6667, 0.1667, 0.2274], ["C", 0.8333, 0.5, 0.2274], ["C", 0.0, 0.8333, 0.2274], ["C", 0.0, 0.3333, 0.2274], ["H", 0.1667, 0.6667, 0.2501], ["H", 0.3333, 0.0, 0.2501], ["H", 0.1667, 0.1667, 0.2501], ["H", 0.3333, 0.5, 0.2501], ["H", 0.5, 0.8333, 0.2501], ["H", 0.5, 0.3333, 0.2501], ["H", 0.6667, 0.6667, 0.2501], ["H", 0.8333, 0.0, 0.2501], ["H", 0.6667, 0.1667, 0.2501], ["H", 0.8333, 0.5, 0.2501], ["H", 0.0, 0.8333, 0.2501], ["H", 0.0, 0.3333, 0.2501], ["Ge", 0.7192, 0.0259, 0.7628], ["O", 0.159, 0.3847, 0.7714], ["O", 0.17, 0.5939, 0.7213], ["O", 0.9812, 0.8735, 0.7615], ["Ge", 0.0251, 0.2682, 0.7965], ["O", 0.2352, 0.7312, 0.7834], ["O", 0.5873, 0.476, 0.705], ["O", 0.5338, 0.0239, 0.9631], ["O", 0.809, 0.9906, 0.9189], ["O", 0.6884, 0.8065, 0.8652], ["O", 0.8166, 0.533, 0.9206], ["Al", 0.458, 0.6286, 0.6348], ["O", 0.238, 0.2016, 0.8744], ["O", 0.7006, 0.198, 0.9183], ["Ge", 0.8241, 0.4526, 0.7782], ["O", 0.0932, 0.3665, 0.8661], ["Al", 0.467, 0.5308, 0.6867], ["O", 0.164, 0.3452, 0.6172], ["Ge", 0.9869, 0.4437, 0.7156], ["O", 0.3839, 0.0945, 0.9131], ["O", 0.1773, 0.8304, 0.6175], ["O", 0.4653, 0.9974, 0.8209], ["O", 0.9836, 0.3925, 0.8128], ["Al", 0.5112, 0.7697, 0.7429], ["O", 0.1095, 0.6357, 0.8501], ["Al", 0.5208, 0.7139, 0.9477], ["O", 0.9796, 0.4763, 0.7559], ["O", 0.2876, 0.791, 0.6706], ["O", 0.822, 0.8222, 0.8112], ["O", 0.6376, 0.3267, 0.9645], ["Ge", 0.9062, 0.1296, 0.6918], ["O", 0.0416, 0.4368, 0.671], ["Al", 0.5221, 0.1693, 0.804], ["O", 0.9547, 0.2695, 0.717], ["Ge", 0.0024, 0.4467, 0.8495], ["Ge", 0.9221, 0.4768, 0.6513], ["O", 0.8395, 0.7302, 0.7121], ["O", 0.9796, 0.6568, 0.6618], ["O", 0.5454, 0.8807, 0.7768], ["Ge", 0.3896, 0.8926, 0.7911], ["O", 0.1088, 0.8714, 0.8164], ["O", 0.4797, 0.4913, 0.6151], ["O", 0.6705, 0.1184, 0.7397], ["Al", 0.6783, 0.8305, 0.9003], ["O", 0.6381, 0.5471, 0.8336], ["O", 0.3412, 0.6679, 0.6163], ["Ge", 0.7568, 0.7255, 0.843], ["O", 0.4133, 0.8637, 0.7275], ["O", 0.4531, 0.423, 0.7809], ["O", 0.1601, 0.9694, 0.666], ["Ge", 0.0416, 0.022, 0.6518], ["O", 0.0522, 0.2367, 0.9215], ["Al", 0.9683, 0.6063, 0.9462], ["O", 0.3595, 0.6745, 0.965], ["O", 0.9032, 0.6089, 0.7992], ["Ge", 0.4769, 0.2252, 0.9395], ["O", 0.82, 0.6413, 0.965], ["Ge", 0.9548, 0.7958, 0.7942], ["Ge", 0.7086, 0.1455, 0.6416], ["Al", 0.3381, 0.4275, 0.7561], ["O", 0.9961, 0.0084, 0.9651], ["O", 0.6317, 0.348, 0.6161], ["O", 0.3243, 0.5232, 0.6636], ["O", 0.7095, 0.8707, 0.7437], ["Ge", 0.6688, 0.0401, 0.9368], ["O", 0.8231, 0.684, 0.6176], ["Ge", 0.9926, 0.0582, 0.93], ["O", 0.3456, 0.4461, 0.8361], ["O", 0.2145, 0.9088, 0.8717], ["O", 0.9524, 0.0318, 0.7136], ["O", 0.3344, 0.1815, 0.6165], ["Al", 0.1549, 0.3812, 0.6525], ["O", 0.8413, 0.385, 0.8677], ["Al", 0.186, 0.5734, 0.7634], ["O", 0.9761, 0.4746, 0.9694], ["Ge", 0.0167, 0.3428, 0.9457], ["O", 0.8681, 0.9011, 0.6622], ["O", 0.0904, 0.191, 0.8207], ["O", 0.0225, 0.0149, 0.6156], ["O", 0.5489, 0.8607, 0.9202], ["O", 0.5325, 0.3843, 0.9203], ["O", 0.4186, 0.3378, 0.6675], ["Al", 0.4744, 0.3339, 0.6327], ["O", 0.5241, 0.5384, 0.9654], ["Al", 0.4836, 0.057, 0.7355], ["O", 0.3368, 0.1788, 0.9645], ["O", 0.632, 0.6759, 0.9219], ["Al", 0.8777, 0.8756, 0.7332], ["O", 0.8468, 0.1802, 0.9643], ["O", 0.6682, 0.8495, 0.9675], ["O", 0.7028, 0.2863, 0.7928], ["Ge", 0.6652, 0.5413, 0.9381], ["O", 0.1607, 0.3654, 0.9677], ["Ge", 0.2326, 0.0536, 0.8914], ["O", 0.0611, 0.191, 0.6662], ["O", 0.7411, 0.0703, 0.673], ["Al", 0.4283, 0.2927, 0.7034], ["Al", 0.8204, 0.3757, 0.9039], ["O", 0.4525, 0.2528, 0.8244], ["O", 0.0697, 0.9749, 0.9115], ["Ge", 0.4754, 0.4215, 0.8174], ["Ge", 0.7591, 0.5512, 0.7191], ["O", 0.6416, 0.8023, 0.6174], ["O", 0.5454, 0.0356, 0.6216], ["O", 0.853, 0.4733, 0.7026], ["O", 0.7229, 0.4881, 0.7536], ["O", 0.3708, 0.6089, 0.7571], ["Ge", 0.3245, 0.7254, 0.7008], ["O", 0.1108, 0.7671, 0.9628], ["O", 0.8442, 0.1739, 0.6172], ["O", 0.4673, 0.6861, 0.7061], ["O", 0.3358, 0.3736, 0.7205], ["O", 0.7558, 0.3162, 0.6571], ["Ge", 0.0788, 0.7824, 0.8494], ["Ge", 0.1484, 0.8081, 0.6535], ["O", 0.4371, 0.1461, 0.7125], ["O", 0.9043, 0.7325, 0.862], ["O", 0.877, 0.1152, 0.7816], ["O", 0.9974, 0.4568, 0.9208], ["Ge", 0.1936, 0.2966, 0.8502], ["Al", 0.7504, 0.7595, 0.6409], ["O", 0.5936, 0.6485, 0.6604], ["O", 0.991, 0.4959, 0.617], ["O", 0.4214, 0.0539, 0.7712]]}, "structure_after_r2scan": {"lattice_angstrom": [[9.228, 5.328, 0.0], [-9.228, 5.328, 0.0], [0.0, 0.0, 47.072]], "sites_fractional": [["Si", 0.9965, 0.4973, 0.582], ["Si", 0.1686, 0.8307, 0.5829], ["Si", 0.005, 0.0018, 0.5811], ["Si", 0.1663, 0.3346, 0.5826], ["Si", 0.3335, 0.6668, 0.5822], ["Si", 0.3307, 0.1659, 0.5822], ["Si", 0.4956, 0.4962, 0.5796], ["Si", 0.6627, 0.8278, 0.5822], ["Si", 0.5101, 0.0069, 0.5852], ["Si", 0.6611, 0.3372, 0.5823], ["Si", 0.8325, 0.6692, 0.5829], ["Si", 0.8365, 0.1677, 0.5817], ["C", 0.1653, 0.6642, 0.5693], ["C", 0.3371, 0.9998, 0.571], ["C", 0.1671, 0.1687, 0.5684], ["C", 0.3314, 0.5003, 0.568], ["C", 0.5011, 0.8372, 0.5698], ["C", 0.4958, 0.3311, 0.5673], ["C", 0.6649, 0.6645, 0.5683], ["C", 0.8327, 0.9971, 0.5698], ["C", 0.6696, 0.1712, 0.5698], ["C", 0.8318, 0.5016, 0.5696], ["C", 0.0026, 0.8332, 0.5692], ["C", 0.0002, 0.3334, 0.5686], ["Si", 0.1663, 0.666, 0.529], ["Si", 0.3346, 0.9999, 0.5296], ["Si", 0.1671, 0.1675, 0.5286], ["Si", 0.3325, 0.4997, 0.5284], ["Si", 0.5002, 0.8346, 0.5293], ["Si", 0.499, 0.3327, 0.5281], ["Si", 0.6665, 0.6662, 0.5285], ["Si", 0.8329, 0.9991, 0.529], ["Si", 0.6668, 0.1673, 0.5292], ["Si", 0.8329, 0.5003, 0.5291], ["Si", 0.0006, 0.8329, 0.529], ["Si", 0.0002, 0.3333, 0.5287], ["C", 0.1667, 0.5, 0.5154], ["C", 0.3333, 0.8333, 0.5154], ["C", 0.1667, 1.0, 0.5154], ["C", 0.3333, 0.3333, 0.5154], ["C", 0.5, 0.6667, 0.5154], ["C", 0.5, 0.1667, 0.5154], ["C", 0.6667, 0.5, 0.5154], ["C", 0.8333, 0.8333, 0.5154], ["C", 0.6667, 1.0, 0.5154], ["C", 0.8333, 0.3333, 0.5154], ["C", 0.0, 0.6667, 0.5154], ["C", 0.0, 0.1667, 0.5154], ["Si", 0.1667, 0.5, 0.4752], ["Si", 0.3333, 0.8333, 0.4752], ["Si", 0.1667, 1.0, 0.4752], ["Si", 0.3333, 0.3333, 0.4752], ["Si", 0.5, 0.6667, 0.4752], ["Si", 0.5, 0.1667, 0.4752], ["Si", 0.6667, 0.5, 0.4752], ["Si", 0.8333, 0.8333, 0.4752], ["Si", 0.6667, 1.0, 0.4752], ["Si", 0.8333, 0.3333, 0.4752], ["Si", 0.0, 0.6667, 0.4752], ["Si", 0.0, 0.1667, 0.4752], ["C", 0.1667, 0.6667, 0.4618], ["C", 0.3333, 0.0, 0.4618], ["C", 0.1667, 0.1667, 0.4618], ["C", 0.3333, 0.5, 0.4618], ["C", 0.5, 0.8333, 0.4618], ["C", 0.5, 0.3333, 0.4618], ["C", 0.6667, 0.6667, 0.4618], ["C", 0.8333, 0.0, 0.4618], ["C", 0.6667, 0.1667, 0.4618], ["C", 0.8333, 0.5, 0.4618], ["C", 0.0, 0.8333, 0.4618], ["C", 0.0, 0.3333, 0.4618], ["Si", 0.1667, 0.6667, 0.4217], ["Si", 0.3333, 0.0, 0.4217], ["Si", 0.1667, 0.1667, 0.4217], ["Si", 0.3333, 0.5, 0.4217], ["Si", 0.5, 0.8333, 0.4217], ["Si", 0.5, 0.3333, 0.4217], ["Si", 0.6667, 0.6667, 0.4217], ["Si", 0.8333, 0.0, 0.4217], ["Si", 0.6667, 0.1667, 0.4217], ["Si", 0.8333, 0.5, 0.4217], ["Si", 0.0, 0.8333, 0.4217], ["Si", 0.0, 0.3333, 0.4217], ["C", 1.0, 0.5, 0.4084], ["C", 0.1667, 0.8333, 0.4084], ["C", 0.0, 0.0, 0.4084], ["C", 0.1667, 0.3333, 0.4084], ["C", 0.3333, 0.6667, 0.4084], ["C", 0.3333, 0.1667, 0.4084], ["C", 0.5, 0.5, 0.4084], ["C", 0.6667, 0.8333, 0.4084], ["C", 0.5, 1.0, 0.4084], ["C", 0.6667, 0.3333, 0.4084], ["C", 0.8333, 0.6667, 0.4084], ["C", 0.8333, 0.1667, 0.4084], ["Si", 1.0, 0.5, 0.3682], ["Si", 0.1667, 0.8333, 0.3682], ["Si", 0.0, 0.0, 0.3682], ["Si", 0.1667, 0.3333, 0.3682], ["Si", 0.3333, 0.6667, 0.3682], ["Si", 0.3333, 0.1667, 0.3682], ["Si", 0.5, 0.5, 0.3682], ["Si", 0.6667, 0.8333, 0.3682], ["Si", 0.5, 1.0, 0.3682], ["Si", 0.6667, 0.3333, 0.3682], ["Si", 0.8333, 0.6667, 0.3682], ["Si", 0.8333, 0.1667, 0.3682], ["C", 0.1667, 0.6667, 0.3548], ["C", 0.3333, 0.0, 0.3548], ["C", 0.1667, 0.1667, 0.3548], ["C", 0.3333, 0.5, 0.3548], ["C", 0.5, 0.8333, 0.3548], ["C", 0.5, 0.3333, 0.3548], ["C", 0.6667, 0.6667, 0.3548], ["C", 0.8333, 0.0, 0.3548], ["C", 0.6667, 0.1667, 0.3548], ["C", 0.8333, 0.5, 0.3548], ["C", 0.0, 0.8333, 0.3548], ["C", 0.0, 0.3333, 0.3548], ["H", 0.1667, 0.6667, 0.3321], ["H", 0.3333, 0.0, 0.3321], ["H", 0.1667, 0.1667, 0.3321], ["H", 0.3333, 0.5, 0.3321], ["H", 0.5, 0.8333, 0.3321], ["H", 0.5, 0.3333, 0.3321], ["H", 0.6667, 0.6667, 0.3321], ["H", 0.8333, 0.0, 0.3321], ["H", 0.6667, 0.1667, 0.3321], ["H", 0.8333, 0.5, 0.3321], ["H", 0.0, 0.8333, 0.3321], ["H", 0.0, 0.3333, 0.3321], ["Si", 0.999, 0.4975, 0.0015], ["Si", 0.1578, 0.8222, 0.9972], ["Si", 0.9988, 0.9975, 0.9999], ["Si", 0.1668, 0.3374, 0.0008], ["Si", 0.3369, 0.6657, 0.9991], ["Si", 0.3378, 0.166, 0.9978], ["Si", 0.5009, 0.5006, 0.0007], ["Si", 0.6676, 0.8384, 0.0017], ["Si", 0.5019, 0.9992, 0.9992], ["Si", 0.6654, 0.3353, 1.0], ["Si", 0.8295, 0.665, 0.0013], ["Si", 0.8352, 0.1671, 0.0004], ["C", 0.1686, 0.6644, 0.0128], ["C", 0.3302, 0.9946, 0.0106], ["C", 0.1687, 0.167, 0.0113], ["C", 0.335, 0.4997, 0.0137], ["C", 0.4998, 0.8348, 0.0138], ["C", 0.4992, 0.3331, 0.0134], ["C", 0.666, 0.6689, 0.0137], ["C", 0.8353, 0.0022, 0.0137], ["C", 0.6675, 0.1678, 0.0124], ["C", 0.832, 0.4997, 0.0141], ["C", 0.9985, 0.8316, 0.0131], ["C", 0.9982, 0.3313, 0.0142], ["Si", 0.1677, 0.6668, 0.053], ["Si", 0.3322, 0.9981, 0.0523], ["Si", 0.1676, 0.1667, 0.0527], ["Si", 0.3337, 0.4999, 0.0535], ["Si", 0.4992, 0.8336, 0.0536], ["Si", 0.4994, 0.3332, 0.0534], ["Si", 0.6666, 0.6672, 0.0538], ["Si", 0.8337, 0.0005, 0.0537], ["Si", 0.6669, 0.167, 0.0532], ["Si", 0.8328, 0.4997, 0.0538], ["Si", 1.0, 0.8329, 0.0532], ["Si", 0.9992, 0.3327, 0.0539], ["C", 0.1667, 0.5, 0.0667], ["C", 0.3333, 0.8333, 0.0667], ["C", 0.1667, 1.0, 0.0667], ["C", 0.3333, 0.3333, 0.0667], ["C", 0.5, 0.6667, 0.0667], ["C", 0.5, 0.1667, 0.0667], ["C", 0.6667, 0.5, 0.0667], ["C", 0.8333, 0.8333, 0.0667], ["C", 0.6667, 1.0, 0.0667], ["C", 0.8333, 0.3333, 0.0667], ["C", 0.0, 0.6667, 0.0667], ["C", 0.0, 0.1667, 0.0667], ["Si", 0.1667, 0.5, 0.107], ["Si", 0.3333, 0.8333, 0.107], ["Si", 0.1667, 1.0, 0.107], ["Si", 0.3333, 0.3333, 0.107], ["Si", 0.5, 0.6667, 0.107], ["Si", 0.5, 0.1667, 0.107], ["Si", 0.6667, 0.5, 0.107], ["Si", 0.8333, 0.8333, 0.107], ["Si", 0.6667, 1.0, 0.107], ["Si", 0.8333, 0.3333, 0.107], ["Si", 0.0, 0.6667, 0.107], ["Si", 0.0, 0.1667, 0.107], ["C", 0.1667, 0.6667, 0.1204], ["C", 0.3333, 0.0, 0.1204], ["C", 0.1667, 0.1667, 0.1204], ["C", 0.3333, 0.5, 0.1204], ["C", 0.5, 0.8333, 0.1204], ["C", 0.5, 0.3333, 0.1204], ["C", 0.6667, 0.6667, 0.1204], ["C", 0.8333, 0.0, 0.1204], ["C", 0.6667, 0.1667, 0.1204], ["C", 0.8333, 0.5, 0.1204], ["C", 0.0, 0.8333, 0.1204], ["C", 0.0, 0.3333, 0.1204], ["Si", 0.1667, 0.6667, 0.1605], ["Si", 0.3333, 0.0, 0.1605], ["Si", 0.1667, 0.1667, 0.1605], ["Si", 0.3333, 0.5, 0.1605], ["Si", 0.5, 0.8333, 0.1605], ["Si", 0.5, 0.3333, 0.1605], ["Si", 0.6667, 0.6667, 0.1605], ["Si", 0.8333, 0.0, 0.1605], ["Si", 0.6667, 0.1667, 0.1605], ["Si", 0.8333, 0.5, 0.1605], ["Si", 0.0, 0.8333, 0.1605], ["Si", 0.0, 0.3333, 0.1605], ["C", 1.0, 0.5, 0.1737], ["C", 0.1667, 0.8333, 0.1737], ["C", 0.0, 0.0, 0.1737], ["C", 0.1667, 0.3333, 0.1737], ["C", 0.3333, 0.6667, 0.1737], ["C", 0.3333, 0.1667, 0.1737], ["C", 0.5, 0.5, 0.1737], ["C", 0.6667, 0.8333, 0.1737], ["C", 0.5, 1.0, 0.1737], ["C", 0.6667, 0.3333, 0.1737], ["C", 0.8333, 0.6667, 0.1737], ["C", 0.8333, 0.1667, 0.1737], ["Si", 1.0, 0.5, 0.214], ["Si", 0.1667, 0.8333, 0.214], ["Si", 0.0, 0.0, 0.214], ["Si", 0.1667, 0.3333, 0.214], ["Si", 0.3333, 0.6667, 0.214], ["Si", 0.3333, 0.1667, 0.214], ["Si", 0.5, 0.5, 0.214], ["Si", 0.6667, 0.8333, 0.214], ["Si", 0.5, 1.0, 0.214], ["Si", 0.6667, 0.3333, 0.214], ["Si", 0.8333, 0.6667, 0.214], ["Si", 0.8333, 0.1667, 0.214], ["C", 0.1667, 0.6667, 0.2274], ["C", 0.3333, 0.0, 0.2274], ["C", 0.1667, 0.1667, 0.2274], ["C", 0.3333, 0.5, 0.2274], ["C", 0.5, 0.8333, 0.2274], ["C", 0.5, 0.3333, 0.2274], ["C", 0.6667, 0.6667, 0.2274], ["C", 0.8333, 0.0, 0.2274], ["C", 0.6667, 0.1667, 0.2274], ["C", 0.8333, 0.5, 0.2274], ["C", 0.0, 0.8333, 0.2274], ["C", 0.0, 0.3333, 0.2274], ["H", 0.1667, 0.6667, 0.2501], ["H", 0.3333, 0.0, 0.2501], ["H", 0.1667, 0.1667, 0.2501], ["H", 0.3333, 0.5, 0.2501], ["H", 0.5, 0.8333, 0.2501], ["H", 0.5, 0.3333, 0.2501], ["H", 0.6667, 0.6667, 0.2501], ["H", 0.8333, 0.0, 0.2501], ["H", 0.6667, 0.1667, 0.2501], ["H", 0.8333, 0.5, 0.2501], ["H", 0.0, 0.8333, 0.2501], ["H", 0.0, 0.3333, 0.2501], ["Ge", 0.715, 0.9855, 0.7624], ["O", 0.1495, 0.3516, 0.7736], ["O", 0.1668, 0.5649, 0.7208], ["O", 0.9756, 0.8344, 0.7624], ["Ge", 0.0137, 0.2299, 0.7977], ["O", 0.2306, 0.6971, 0.7827], ["O", 0.582, 0.4617, 0.7074], ["O", 0.5241, 0.0138, 0.9636], ["O", 0.8068, 0.9731, 0.9184], ["O", 0.6905, 0.78, 0.8658], ["O", 0.8284, 0.5249, 0.9225], ["Al", 0.4628, 0.6249, 0.6342], ["O", 0.2107, 0.1397, 0.8737], ["O", 0.6617, 0.1704, 0.9224], ["Ge", 0.8205, 0.4199, 0.7775], ["O", 0.0684, 0.3105, 0.8669], ["Al", 0.4799, 0.5174, 0.6842], ["O", 0.1635, 0.3373, 0.6169], ["Ge", 0.9842, 0.4176, 0.714], ["O", 0.3727, 0.0582, 0.9128], ["O", 0.1789, 0.8238, 0.6175], ["O", 0.4624, 0.9628, 0.8198], ["O", 0.9606, 0.3427, 0.8148], ["Al", 0.5044, 0.7303, 0.7429], ["O", 0.0955, 0.5854, 0.8511], ["Al", 0.5188, 0.6908, 0.9479], ["O", 0.9749, 0.4441, 0.7552], ["O", 0.287, 0.7712, 0.6711], ["O", 0.8133, 0.7784, 0.812], ["O", 0.6522, 0.3422, 0.965], ["Ge", 0.9038, 0.0998, 0.6911], ["O", 0.0426, 0.4213, 0.6706], ["Al", 0.5176, 0.1343, 0.803], ["O", 0.9536, 0.2449, 0.7153], ["Ge", 0.98, 0.3967, 0.8518], ["Ge", 0.923, 0.4619, 0.6508], ["O", 0.8468, 0.7077, 0.7113], ["O", 0.981, 0.6414, 0.662], ["O", 0.5393, 0.8427, 0.7764], ["Ge", 0.3856, 0.8576, 0.7902], ["O", 0.1018, 0.8286, 0.8179], ["O", 0.4806, 0.4848, 0.6151], ["O", 0.6703, 0.0781, 0.7387], ["Al", 0.6753, 0.8057, 0.9008], ["O", 0.6272, 0.5093, 0.837], ["O", 0.3445, 0.6639, 0.6164], ["Ge", 0.7508, 0.6883, 0.8446], ["O", 0.4114, 0.8318, 0.727], ["O", 0.4461, 0.397, 0.7845], ["O", 0.1645, 0.9544, 0.6658], ["Ge", 0.0517, 0.0125, 0.651], ["O", 0.0754, 0.2023, 0.9236], ["Al", 0.9663, 0.6246, 0.9495], ["O", 0.3634, 0.6673, 0.9652], ["O", 0.8996, 0.57, 0.7999], ["Ge", 0.4942, 0.1892, 0.9374], ["O", 0.8193, 0.6453, 0.9657], ["Ge", 0.9489, 0.7562, 0.7952], ["Ge", 0.7095, 0.1324, 0.6411], ["Al", 0.3279, 0.387, 0.7588], ["O", 0.9836, 0.9812, 0.9657], ["O", 0.6336, 0.3437, 0.6161], ["O", 0.329, 0.51, 0.6631], ["O", 0.7036, 0.8277, 0.7444], ["Ge", 0.6585, 0.0072, 0.9398], ["O", 0.8284, 0.6831, 0.6173], ["Ge", 0.9864, 0.0202, 0.93], ["O", 0.3346, 0.3994, 0.8403], ["O", 0.2028, 0.8572, 0.8737], ["O", 0.9426, 0.0056, 0.7154], ["O", 0.3336, 0.1769, 0.6167], ["Al", 0.1575, 0.3666, 0.6524], ["O", 0.8194, 0.3471, 0.8694], ["Al", 0.1791, 0.5375, 0.7631], ["O", 0.9847, 0.4878, 0.967], ["Ge", 0.0154, 0.3039, 0.9434], ["O", 0.8764, 0.8976, 0.6625], ["O", 0.0839, 0.1516, 0.8204], ["O", 0.0206, 0.0073, 0.6154], ["O", 0.5445, 0.8365, 0.92], ["O", 0.5487, 0.3546, 0.9186], ["O", 0.4284, 0.3296, 0.6685], ["Al", 0.4768, 0.3269, 0.6325], ["O", 0.5201, 0.5235, 0.9653], ["Al", 0.4858, 0.0271, 0.7342], ["O", 0.3588, 0.1687, 0.9633], ["O", 0.6328, 0.653, 0.9228], ["Al", 0.8778, 0.8462, 0.7339], ["O", 0.8444, 0.1646, 0.9637], ["O", 0.6621, 0.8495, 0.9666], ["O", 0.6948, 0.2514, 0.7903], ["Ge", 0.661, 0.5101, 0.9401], ["O", 0.1604, 0.3643, 0.9669], ["Ge", 0.2176, 0.0033, 0.8928], ["O", 0.0688, 0.177, 0.6668], ["O", 0.7423, 0.0533, 0.6718], ["Al", 0.4289, 0.2706, 0.705], ["Al", 0.8013, 0.3528, 0.9062], ["O", 0.4493, 0.2146, 0.8246], ["O", 0.0507, 0.9219, 0.9123], ["Ge", 0.4666, 0.3828, 0.8206], ["Ge", 0.7587, 0.5292, 0.7193], ["O", 0.6444, 0.7986, 0.6173], ["O", 0.546, 0.0278, 0.6213], ["O", 0.8485, 0.4485, 0.7023], ["O", 0.724, 0.4674, 0.7539], ["O", 0.3616, 0.5693, 0.7566], ["Ge", 0.3217, 0.6949, 0.7002], ["O", 0.1168, 0.782, 0.9636], ["O", 0.8465, 0.1682, 0.6168], ["O", 0.4629, 0.653, 0.7062], ["O", 0.32, 0.3131, 0.7257], ["O", 0.7566, 0.3026, 0.6565], ["Ge", 0.0696, 0.7353, 0.8505], ["Ge", 0.1503, 0.791, 0.6533], ["O", 0.4561, 0.1304, 0.7113], ["O", 0.8963, 0.6898, 0.8629], ["O", 0.8715, 0.0758, 0.7816], ["O", 0.9708, 0.3833, 0.9174], ["Ge", 0.176, 0.2478, 0.8516], ["Al", 0.757, 0.7591, 0.6403], ["O", 0.6012, 0.6437, 0.6595], ["O", 0.993, 0.4895, 0.6167], ["O", 0.42, 0.0194, 0.77]]}, "definitions": "The barrier for holes is the channel's valence edge less the insulator's, and that for electrons is the insulator's conduction edge less the channel's. By our own rule, the glass's valence edge passes over one filled level for every 20 anions, which in oxides usually puts it 0.2 to 0.7 eV under the highest, and with nitrogen can put it further. Its conduction edge passes over up to as many empty levels that are spread over fewer than ten atoms.", "run_times": ["r²SCAN and HSE06 on the channel's crystal (8 atoms): 8 s on 16 vCPUs (Intel Xeon).", "melt, quench and vibrations of the glass with PET-MAD, 6 runs (112 atoms): 2,410 to 2,509 s each on 4 vCPUs (AMD EPYC).", "r²SCAN relaxation of the glass in the DFT code, 6 runs (112 atoms): 117 to 485 s each on 16 vCPUs (AMD EPYC, Intel Xeon).", "levels of the glass in the DFT code, once with HSE06 and twice with dielectric-dependent PBE0, 6 runs (112 atoms): 287 to 1,444 s each on 16 vCPUs (AMD EPYC, Intel Xeon).", "melt and quench of the insulator on the channel with PET-MAD, 10 runs (292 atoms): 1,281 to 2,148 s each on 16 vCPUs (AMD EPYC, Intel Xeon).", "r²SCAN relaxation of the stack in the DFT code, 10 runs (388 atoms): 254 to 782 s each on 16 vCPUs (Intel Xeon)."]}